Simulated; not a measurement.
{"formula": "BaSr2O3", "space_group": "Immm", "property": "point defect", "of": {"defect": "Sr vacancy"}, "method": {"name": "HSE06 supercell at one k-point, with the atoms held where r²SCAN left them after a search in PBEsol, and corrected for its size", "program": "VASP 6.6.1, with our DFT code for the band gap and the permittivities, and pydefect 0.10.1 for the correction", "known_error": "This sort of defect wasn't checked systematically, but donors' levels deeper than 0.1 eV were 0.3 eV from measured ones on average, and anion vacancies' 0.5 eV; it binds localised holes less deeply than our study in r²SCAN, by up to 2 eV in the widest gaps."}, "notes": ["Charges from +2 to −2 were calculated, in a supercell of 54 atoms whose images lie 11.2 Å apart. There, at one mean-value k-point, away from Γ, VASP relaxed 23 defect structures with PBEsol, and then, with r²SCAN, the best at each charge that the defect held. A relaxation stops, often at its first step in the second functional, once it is predicted to gain under 4 meV more in the first or 8 meV in the second, and that gain is counted. One that runs out of steps may have up to 50 meV left. The size correction (after Kumagai and Oba) uses a static permittivity of 24 to 33 by axis.", "Only the nearest neighbours are listed, so longer bonds may be left out.", "The remaining notes are on the crystal's structure and ground state.", "The gap in r²SCAN is typically 20 to 30% too narrow, by our tests."], "caution": "Some of these results are doubtful; see the notes after them.", "structure": {"cell": {"a": 3.726, "b": 5.301, "c": 11.267}, "sites": [["Ba", "2a", 0, 0, 0], ["Sr", "4i", 0, 0, 0.3316], ["O", "2d", 0.5, 0, 0.5], ["O", "4j", 0.5, 0, 0.1783]], "relaxed_in": "r²SCAN", "starting_structure": "a calculated one from the Alexandria database"}, "values": {"host_band_gap_eV": 3.92, "stable_charges": null, "transition_levels": [{"charges": "0/-1", "above_valence_band_eV": null, "below_conduction_band_eV": null}, {"charges": "-1/-2", "above_valence_band_eV": null, "below_conduction_band_eV": null}]}, "ground_state": {"method": "r²SCAN", "program": "our DFT code", "energy_above_hull_meV_per_atom": 25, "magnetic_order": "none"}, "notes_on_the_results": {"notes": ["VASP then ran HSE06 on three of the defect's structures and on the perfect cell, with the atoms held. Those are the states that were stable in r²SCAN or might become so, and the hybrid hasn't tested any other charge. The valence-band top is the perfect cell's highest level, moved by r²SCAN's step from its k-point to the true top, and the gap of 3.9 eV is HSE06's by our DFT code.", "As the Fermi level rises through the gap, the defect's charge seems to go from 0 to −1, then −2. (0/−1) isn't settled: at a charge of −1, the study in r²SCAN, with self-interaction taken out, traps its hole, and the hybrid binds it less than that study does, and by under 0.6 eV if at all, on a structure from that study. The charge of 0 may not be stable at all, since the state at a charge of −1 may lie lower. (−1/−2) isn't settled: at a charge of −1, the study in r²SCAN, with self-interaction taken out, traps its hole, and the hybrid binds it less than that study does, and by under 0.6 eV if at all, on a structure from that study. Whatever that state's energy, the charges 0 and −2 cross 0.50 eV above the valence-band top and 3.42 eV below the conduction-band bottom. No positive state was found to be stable in the gap.", "Counting from the valence-band top, the study from r²SCAN's energies, in the same gap, has (0/−1) not settled; (−1/−2) at 0.89 eV. That study's energy at a charge of −1 isn't plain r²SCAN's, whose self-interaction tends to spread a carrier. The trapped hole's energy is taken from its orbital, as calculated in the same structure without that carrier.", "At a charge of −2, its 6 nearest O (at first 2.54 to 2.66 Å away) move about 0.25 Å outwards. At a charge of 0, one O atom nearby moves 2.6 Å, into the empty site, and then has 1 O at 1.49 Å.", "At a charge of 0, HSE06 leaves a force of 0.8 eV/Å, net of any in the perfect cell, on an atom, so that state might gain up to some tenths of an eV by relaxing. With self-interaction taken out, the study in r²SCAN traps a hole 0.89 eV from the valence-band top, at a charge of −1. Methods can differ by half an eV or more on such a carrier, even on one structure.", "At a charge of +2 at least one starting structure didn't settle, or rearranged the whole cell, and is left out. At a charge of 0 or above, the vacancy's holes can bond the anions around it in many ways. So further starting structures brought those anions together, or moved one towards the empty site. The most promising new structures, if any, were also relaxed in r²SCAN, and count where it finds them clearly lower. A still lower one isn't ruled out. At a charge of +1, r²SCAN's own state would be stable. It is left out, since this method can't put a further hole's energy on the same footing as the trapped first one's, so the defect may well turn positive.", "These further numbers aren't settled. A state at a charge of −1 isn't counted, since a carrier is bound less than in r²SCAN with its self-interaction taken out. If it is counted, then by HSE06's own states, at 0, −1 and −2, (0/−1) lies 0.42 eV above the valence-band top, and (−1/−2) lies 0.58 eV above the valence-band top.", "HSE06 often makes so wide a gap too narrow, by a few tenths of an eV or, in the widest, by over 2 eV, so levels may lie further from one edge or both than is given, and one just inside the true gap may be missed.", "Another form of this crystal is 4 meV per atom lower, so this one may be unstable to a distortion that this supercell can't hold."]}, "run_times": {"this_property": ["Our DFT code, r²SCAN single point (6 atoms, 72 k-points): 7 s on 4 vCPUs (AMD EPYC).", "Our DFT code, HSE06 single point with band energies (6 atoms, 72 k-points, bands at 1 k-point): 9 s on 16 vCPUs (AMD EPYC).", "Our DFT code, r²SCAN single point with band energies (6 atoms, 243 k-points, bands at 4 k-points): 8 s on 4 vCPUs (AMD EPYC).", "Our DFT code, r²SCAN DFPT Γ-point phonons, permittivity and Born charges with their ground state (6 atoms, 135 k-points, further k-points of its own for the field's response): 19 s on 16 vCPUs (AMD EPYC).", "pydefect, finite-size charge corrections, 28 runs: 2 to 4 s each on 4 vCPUs, summing to 70 s.", "Its runs, timed or not, include those on the perfect crystal, and the semilocal search for the defect's structures."]}}